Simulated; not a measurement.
{"formula": "Ba2GaSb2", "space_group": "Ibam", "property": "band gap", "method": {"name": "HSE06, without phonons or spin–orbit coupling, but for the values that name the coupling", "program": "dft", "known_error": "In our tests HSE06 closed several narrow gaps, of up to 0.3 eV, and an optical one of 0.75 eV. A zero can also be false where the real crystal has a lower symmetry."}, "values": {"band_gap_eV": 0.0, "band_gap_with_spin_orbit_eV": 0.0}, "structure": {"cell": {"a": 7.193, "b": 14.219, "c": 7.082}, "sites": [["Ba", "8j", 0.2029, 0.3628, 0], ["Ga", "4a", 0, 0, 0.25], ["Sb", "8j", 0.2104, 0.1146, 0]], "relaxed_in": "r²SCAN+rVV10", "starting_structure": "a calculated one from the Alexandria database"}, "ground_state": {"method": "r²SCAN+rVV10", "program": "dft", "energy_above_hull_meV_per_atom": 63, "band_gap_eV": 0.0, "band_gap_with_spin_orbit_eV": 0.0, "magnetic_order": "none"}, "notes_on_the_results": {"notes": ["When HSE06 is made self-consistent with spin–orbit coupling, there is still no gap."]}, "run_times": {"this_property": ["HSE06 single point with band energies (10 atoms, 48 k-points, bands at 7 k-points): 31 s on 16 vCPUs (AMD EPYC).", "r²SCAN+SOC single point with band energies (10 atoms, 75 k-points, with a search for the band edges over many further k-points): 40 s on 16 vCPUs (AMD EPYC).", "HSE06+SOC single point with band energies (10 atoms, 48 k-points, bands at 4 k-points): 2.8 min on 32 vCPUs (AMD EPYC).", "r²SCAN single point, 2 runs (10 atoms): 8 s (32 k-points) and 23 s (245 k-points) on 4 vCPUs (AMD EPYC).", "r²SCAN single point with band energies (10 atoms, 128 k-points, bands at 115 k-points): 15 s on 16 vCPUs (AMD EPYC).", "Together these used 1.9 vCPU-hours."]}}